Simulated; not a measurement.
{"formula": "K2S2O6", "space_group": "P321", "property": "electronic permittivity and Born charges", "method": {"name": "HSE06 perturbation theory, with the ions held, on the structure from r²SCAN", "program": "dft", "known_error": "In our tests of HSE06 on 19 crystals without moments, the electronic permittivity was typically 2% from the measured one, and at worst 35% too low."}, "notes": ["The indices and the reflectance, at normal incidence, hold well below the gap and above the vibrations, and the polarisability is by Clausius and Mossotti's relation. A single permittivity is a mean over directions, and the single index and the reflectance follow from the mean electronic permittivity. The principal indices are listed lowest first, and the birefringence is their spread.", "Tensors have x along a and y in the plane of a and b, and a Born tensor is that of the atom at its site's listed position, with a row for each direction of the field. An element's sites are numbered in the structure's order.", "The structure's stability wasn't tested in HSE06.", "The remaining notes are on the crystal's structure and ground state.", "The gap in r²SCAN is typically 20 to 30% too narrow, by our tests."], "structure": {"cell": {"a": 9.767, "c": 6.305}, "sites": [["K", "3e", 0.2902, 0, 0], ["K", "3f", 0.616, 0, 0.5], ["S", "2c", 0, 0, 0.3261], ["S", "2d", "1/3", "2/3", 0.2378], ["S", "2d", "1/3", "2/3", 0.8942], ["O", "6g", 0.0257, 0.8702, 0.7345], ["O", "6g", 0.1672, 0.6005, 0.8382], ["O", "6g", 0.2073, 0.5088, 0.2984]], "relaxed_in": "r²SCAN", "starting_structure": "a measured one from the Crystallography Open Database"}, "values": {"electronic_permittivity": 2.15, "refractive_index": 1.47, "principal_refractive_indices": [1.447, 1.447, 1.505], "birefringence": 0.059, "reflectance_below_the_gap": 0.036, "electronic_polarisability_Å3_per_formula_unit": 11.5, "electronic_permittivity_tensor": [[2.09, 0, 0], [0, 2.09, 0], [0, 0, 2.27]], "born_charges_e": [{"site": "K1", "mean": 1.18, "tensor": [[1.33, 0, 0], [0, 1.14, -0.06], [0, -0.01, 1.06]]}, {"site": "K2", "mean": 1.23, "tensor": [[1.18, 0, 0], [0, 1.28, -0.03], [0, 0.08, 1.23]]}, {"site": "S1", "mean": 2.63, "tensor": [[2.57, 0.03, 0], [-0.03, 2.57, 0], [0, 0, 2.75]]}, {"site": "S2", "mean": 2.6, "tensor": [[2.63, 0.03, 0], [-0.03, 2.63, 0], [0, 0, 2.55]]}, {"site": "S3", "mean": 2.66, "tensor": [[2.67, 0.02, 0], [-0.02, 2.67, 0], [0, 0, 2.65]]}, {"site": "O1", "mean": -1.28, "tensor": [[-1.18, 0.45, -0.22], [0.43, -1.35, 0.21], [-0.4, 0.44, -1.3]]}, {"site": "O2", "mean": -1.27, "tensor": [[-1.59, -0.37, -0.37], [-0.34, -0.98, -0.1], [-0.59, -0.2, -1.25]]}, {"site": "O3", "mean": -1.28, "tensor": [[-0.95, -0.3, 0.08], [-0.26, -1.66, 0.28], [0.15, 0.53, -1.25]]}]}, "measured": ["Measured: refractive index 1.455 (trigonal)."], "ground_state": {"method": "r²SCAN", "program": "dft", "energy_above_hull_meV_per_atom": 27, "magnetic_order": "none"}, "run_times": {"this_property": ["HSE06 single point (30 atoms, 9 k-points): 16 s on 16 vCPUs (AMD EPYC).", "HSE06 DFPT permittivity and Born charges with their ground state (30 atoms, 9 k-points, further k-points of its own for the field's response): 55 s on 32 vCPUs (AMD EPYC).", "Together these used 34 vCPU-minutes."]}}